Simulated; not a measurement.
{"guest": "Ta", "face": "Mo(100)", "about": "Ta in place of Mo, from the face inwards. That bears on whether it gathers at the face of a growing film of Mo, or is buried in it.", "method": "Plane-wave PAW DFT in VASP 6.6.1, with its usual datasets at 450 eV. rev-vdW-DF2 made the structures, from the proposals of the learned potential PET-MAD. RPBE, BEEF-vdW and r²SCAN+rVV10 are single points on those, with all lengths scaled to each one's own lattice. The face is an ideal one, in a small cell with no other defect, and energies are electronic unless they say otherwise. The slab is Mo56, 9.3 Å thick with its lowest 16 atoms held, in a cell of 0.79 nm² by 22.9 Å. Its k-mesh is 3×3 for structures and 4×4 shifted for energies, which are extrapolated from a Gaussian smearing of 0.2 eV, and have a dipole correction. The slab's runs have no spin, and each state was tested for a magnet from one start in rev-vdW-DF2. Against rev-vdW-DF2's, lengths are +0.9% in RPBE, +0.6% in BEEF-vdW, +0.0% in r²SCAN+rVV10. The guest is counted from solid Ta, and the atom that it replaces from solid Mo.", "search": "One Mo atom was replaced in each of 4 of its planes. At each site, PET-MAD relaxed 32 starts up to 1.5 Å off the site, and DFT the lowest one or two that stayed within 2.4 Å of it and left the other atoms on theirs. Any structure in which whole planes of the film had slid was set aside, even if lower, since these values are for the unfaulted film. The guest may be lower between the atoms, on top of the face, or where a neighbour has filled the site, none of which is sought here, and nor is any barrier.", "known_errors": ["Our check against measurements, mostly quoted ones, had only lone atoms in pure metals, with no halogen and only two on a lattice site. It added the interstitials' zero-point energies. For the deepest H's energy against the enthalpy of solution in the bulk, in 14 cases (H), rev-vdW-DF2 was off by a mean 0.11 eV (24% of their mean size), and by 21% in the changes between them, which met our mark. The first figure is 42% in RPBE, 52% in BEEF-vdW and 23% in r²SCAN+rVV10. For the face's state against the deepest, beside the enthalpy of segregation, in 15 cases (C, S, Si and H), rev-vdW-DF2 was off by a mean 0.29 eV (23% of their mean size), and by 56% in the changes between them, which missed our mark. The first figure is 25% in RPBE, 25% in BEEF-vdW and 30% in r²SCAN+rVV10. Those on a lattice site were off by 0.70 eV (50%) and 0.75 eV (79%), against measurements that we had marked beforehand as weak.", "In random samples, the differences between a case's states and tops moved by a mean 0.01 eV (1% of their mean size) and at most 0.10 eV, in 174 cases, with two more k-points each way in rev-vdW-DF2. Lone atoms' formation energies then moved by a mean 0.01 eV (1% of their mean size) and at most 0.14 eV, in 171 cases. The Bader charges' grid wasn't tested.", "Our DFT code, a second code with its own datasets, differed on the energies between states and tops by a mean 0.02 eV (1% of their mean size) and at most 0.14 eV, in 122 cases, and in r²SCAN+rVV10 by a mean 0.02 eV (1% of their mean size) and at most 0.15 eV, in 122 cases. It didn't repeat the formation energies.", "On lattice sites, a larger slab moved those differences in rev-vdW-DF2 by a mean 0.11 eV (13% of their mean size) and at most 0.53 eV, in 18 cases, and the formation energies by a mean 0.09 eV (5% of their mean size) and at most 0.59 eV, in 20 cases.", "Between the atoms, a larger slab moved those differences in rev-vdW-DF2 by a mean 0.08 eV (4% of their mean size) and at most 0.37 eV, in 9 cases, and the formation energies by a mean 0.05 eV (4% of their mean size) and at most 0.20 eV, in 9 cases.", "With three times the starts, on the same potential, 1 of 119 states and 1 of 15 tops were new or over 0.05 eV lower."], "sites": [{"site_under_the_outermost_atoms_Å": 0.0, "the_guest_lies": "in the site", "formation_energy_eV": {"rev-vdW-DF2": -0.33, "RPBE": -0.29, "BEEF-vdW": -0.27, "r²SCAN+rVV10": -0.35, "range": "0.08 eV, 26% of their mean size", "signs": "agree"}, "energy_over_that_at_4.6_Å_eV": {"rev-vdW-DF2": -0.01, "RPBE": 0.03, "BEEF-vdW": 0.07, "r²SCAN+rVV10": 0.0, "range": "0.08 eV, of values near zero", "signs": "too near zero to tell"}, "in_rev-vdW-DF2": {"move_off_the_site_Å": 0.11, "height_over_the_clean_face's_outermost_atoms_Å": 0.1, "nearest_neighbours_Å": {"Mo": [2.6, 2.72, 2.72, 2.84, 2.89, 2.89, 3.12]}, "bader_charge_e": 0.33, "largest_move_of_a_film_atom_Å": 0.03, "it_and_its_neighbours_Å": "Ta 0.00 0.00 0.10; Mo -2.09 0.00 -1.45; Mo 0.19 2.23 -1.45; Mo 0.19 -2.23 -1.45; Mo 2.37 0.00 -1.46; Mo -1.84 2.23 0.00; Mo -1.84 -2.23 0.00; Mo 0.16 0.00 -3.02"}}, {"site_under_the_outermost_atoms_Å": 1.4, "the_guest_lies": "in the site", "formation_energy_eV": {"rev-vdW-DF2": -0.3, "RPBE": -0.29, "BEEF-vdW": -0.31, "r²SCAN+rVV10": -0.32, "range": "0.03 eV, 10% of their mean size", "signs": "agree"}, "energy_over_that_at_4.6_Å_eV": {"rev-vdW-DF2": 0.03, "RPBE": 0.03, "BEEF-vdW": 0.03, "r²SCAN+rVV10": 0.03, "range": "0.00 eV, of values near zero", "signs": "too near zero to tell"}, "in_rev-vdW-DF2": {"move_off_the_site_Å": 0.02, "height_over_the_clean_face's_outermost_atoms_Å": -1.41, "nearest_neighbours_Å": {"Mo": [2.57, 2.72, 2.73, 2.74, 2.76, 2.76, 2.78, 2.86, 3.12, 3.12, 3.18, 3.18, 3.18]}, "bader_charge_e": 0.54, "largest_move_of_a_film_atom_Å": 0.1, "it_and_its_neighbours_Å": "Ta 0.00 0.00 -1.41; Mo 2.14 0.00 0.01; Mo 0.26 2.30 0.02; Mo 0.26 -2.30 0.02; Mo -2.21 0.00 -3.03; Mo 0.03 2.24 -3.04; Mo 0.03 -2.24 -3.04; Mo 2.25 0.00 -3.05; Mo -2.47 0.00 0.03; Mo -2.18 2.23 -1.43; Mo -2.18 -2.23 -1.43; Mo 2.28 -2.22 -1.43; Mo 2.28 2.22 -1.43; Mo 0.02 0.00 -4.59"}}, {"site_under_the_outermost_atoms_Å": 3.0, "the_guest_lies": "in the site", "formation_energy_eV": {"rev-vdW-DF2": -0.52, "RPBE": -0.51, "BEEF-vdW": -0.53, "r²SCAN+rVV10": -0.56, "range": "0.05 eV, 9% of their mean size", "signs": "agree"}, "energy_over_that_at_4.6_Å_eV": {"rev-vdW-DF2": -0.2, "RPBE": -0.19, "BEEF-vdW": -0.19, "r²SCAN+rVV10": -0.2, "range": "0.01 eV, 5% of their mean size", "signs": "agree"}, "in_rev-vdW-DF2": {"move_off_the_site_Å": 0.01, "height_over_the_clean_face's_outermost_atoms_Å": -3.02, "nearest_neighbours_Å": {"Mo": [2.74, 2.74, 2.75, 2.75, 2.76, 2.76, 2.76, 2.77, 3.04, 3.14, 3.14, 3.16, 3.16, 3.16]}, "bader_charge_e": 0.58, "largest_move_of_a_film_atom_Å": 0.03, "it_and_its_neighbours_Å": "Ta 0.00 0.00 -3.02; Mo 2.24 0.00 -4.61; Mo -2.23 0.00 -1.42; Mo -0.01 2.25 -4.60; Mo -0.01 -2.25 -4.60; Mo -0.03 2.24 -1.41; Mo -0.03 -2.24 -1.41; Mo -2.25 0.00 -4.61; Mo 2.25 0.00 -1.42; Mo 0.21 0.00 0.01; Mo 2.21 2.23 -3.02; Mo 2.21 -2.23 -3.02; Mo -2.24 2.23 -3.02; Mo -0.01 0.00 -6.18; Mo -2.24 -2.23 -3.02"}}, {"site_under_the_outermost_atoms_Å": 4.6, "the_guest_lies": "in the site", "formation_energy_eV": {"rev-vdW-DF2": -0.32, "RPBE": -0.32, "BEEF-vdW": -0.34, "r²SCAN+rVV10": -0.35, "range": "0.03 eV, 9% of their mean size", "signs": "agree"}, "in_rev-vdW-DF2": {"move_off_the_site_Å": 0.01, "height_over_the_clean_face's_outermost_atoms_Å": -4.59, "nearest_neighbours_Å": {"Mo": [2.74, 2.74, 2.74, 2.75, 2.75, 2.75, 2.75, 2.75, 3.15, 3.15, 3.15, 3.15, 3.15, 3.16]}, "bader_charge_e": 0.53, "largest_move_of_a_film_atom_Å": 0.03, "it_and_its_neighbours_Å": "Ta 0.00 0.00 -4.59; Mo -2.24 0.00 -3.01; Mo 0.00 2.25 -3.01; Mo 0.00 -2.25 -3.01; Mo 2.25 0.00 -3.01; Mo -2.24 0.00 -6.19; Mo 0.00 -2.24 -6.19; Mo 0.00 2.24 -6.19; Mo 2.24 0.00 -6.18; Mo 0.00 0.00 -7.73; Mo 2.23 -2.23 -4.59; Mo 2.23 2.23 -4.59; Mo -2.23 -2.23 -4.59; Mo -2.23 2.23 -4.59; Mo 0.02 0.00 -1.42"}}], "run_times": ["rev-vdW-DF2 single points on a crystal at several volumes in VASP, 2 runs (1 atoms): 353 to 398 s each on 16 vCPUs (AMD EPYC).", "RPBE single points on a crystal at several volumes in VASP, 2 runs (1 atoms): 25 s each on 16 vCPUs (AMD EPYC).", "BEEF-vdW single points on a crystal at several volumes in VASP, 2 runs (1 atoms): 386 to 420 s each on 16 vCPUs (AMD EPYC).", "r²SCAN+rVV10 single points on a crystal at several volumes in VASP, 2 runs (1 atoms): 94 to 97 s each on 16 vCPUs (AMD EPYC).", "a search with the learned potential PET-MAD, 5 runs (56 atoms): 45 to 73 s each on 16 vCPUs (AMD EPYC, Intel Xeon).", "rev-vdW-DF2 relaxation of a slab in VASP, with the learned potential PET-MAD choosing the steps, 8 runs (56 atoms): 1,670 to 3,651 s each on 16 vCPUs (AMD EPYC, Intel Xeon).", "rev-vdW-DF2 single point on a slab in VASP, with Bader's charges by critic2, 5 runs (56 atoms): 622 to 1,481 s each on 16 vCPUs (AMD EPYC, Intel Xeon).", "RPBE, BEEF-vdW and r²SCAN+rVV10 single points on a slab in VASP, 5 runs (56 atoms): 2,877 to 4,683 s each on 16 vCPUs (AMD EPYC, Intel Xeon).", "rev-vdW-DF2 test for spin in VASP, 5 runs (56 atoms): 4,145 to 16,122 s each on 16 vCPUs (AMD EPYC, Intel Xeon)."]}